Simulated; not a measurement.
{"formula": "Y2HfCo", "space_group": "Pnma", "property": "plasma frequency and Fermi velocity", "method": {"name": "r²SCAN", "program": "The DFT code and BoltzTraP2 26.3.1", "known_error": "In our tests on 28 metals, its plasma frequencies missed the measured ones by 13% in the median and were mostly too high, most of all in the magnets Fe and FeSn, at 1.7 and 2.6 times the measured."}, "notes": ["BoltzTraP2 interpolated the bands from 264 irreducible k-points. The sums over the Fermi surface are at 300 K, without spin–orbit coupling. The plasma frequency is Drude's, unscreened. All electrons are taken to have one mean free path λ, which isn't calculated. Correlations that make electrons heavier are left out.", "The remaining notes are on the crystal's structure and ground state.", "r²SCAN puts the magnetic metals Cr, Fe and Co too low in energy beside many of their compounds, so one that has been made can seem unstable, most of all where that element is among its competing phases."], "values": {"plasma_frequency_eV": 2.1, "rms_fermi_velocity_1e5_m_per_s": 1.98, "resistivity_times_mean_free_path_1e-16_ohm_m2": 23.6, "lowest_plasma_frequency_eV": 1.79, "highest_plasma_frequency_eV": 2.33, "resistivity_times_mean_free_path_along_best_axis_1e-16_ohm_m2": 19.7, "resistivity_times_mean_free_path_along_worst_axis_1e-16_ohm_m2": 30.9}, "structure": {"cell": {"a": 6.568, "b": 9.329, "c": 6.166}, "sites": [["Y", "8d", 0.1836, 0.0664, 0.1827], ["Hf", "4c", 0.0514, 0.25, 0.6489], ["Co", "4c", 0.3894, 0.25, 0.4899]], "relaxed_in": "r²SCAN", "starting_structure": "a guess, made by putting other elements into a known structure and scaling its cell"}, "ground_state": {"method": "r²SCAN", "program": "dft", "energy_above_hull_meV_per_atom": 208, "magnetic_order": "none"}, "notes_on_the_results": {"notes": ["The plasma frequency is 2.33 eV along a, 2.15 along c and 1.79 along b, with a root mean square of 2.10. On their own k-mesh, these sums have 1.02 states per eV and atom at the Fermi level.", "The resistivity times λ is 19.7 × 10⁻¹⁶ Ω m² along a, 22.8 along c and 30.9 along b, with a harmonic mean of 23.6."]}, "run_times": {"this_property": ["r²SCAN single point with band energies, 5 runs (16 atoms, 120 k-points): from 32 s (bands at 45 k-points) to 79 s (bands at 320 k-points) on 16 vCPUs (Intel Xeon), summing to 4.3 min.", "BoltzTraP2, band interpolation and Boltzmann transport, 3 runs (16 atoms, 12 bands): from 2 s (45 irreducible k-points) to 2 s (264 irreducible k-points) on 4 vCPUs (AMD EPYC), summing to 6 s.", "Together these used 69 vCPU-minutes."]}}